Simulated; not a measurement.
{"formula": "SrMg2S3", "space_group": "P-3m1", "property": "point defect", "of": {"defect": "S vacancy", "site": ["S", "1b", 0, 0, 0.5]}, "method": {"name": "DD-RSH-CAM supercell at one k-point, with the atoms held where r²SCAN left them after a search in PBEsol, and corrected for its size", "program": "VASP 6.6.1, with our DFT code for the band gap and the permittivities, and pydefect 0.10.1 for the correction", "known_error": "Seven anion vacancies' levels were 0.2 eV from measured ones on average."}, "notes": ["The remaining notes are on the crystal's structure and ground state.", "The gap in r²SCAN is typically 20 to 30% too narrow, by our tests."], "caution": "Some of these results are doubtful; see the notes after them.", "structure": {"cell": {"a": 3.875, "c": 9.542}, "sites": [["Sr", "1a", 0, 0, 0], ["Mg", "2d", "1/3", "2/3", 0.3461], ["S", "1b", 0, 0, 0.5], ["S", "2d", "1/3", "2/3", 0.8029]], "relaxed_in": "r²SCAN", "starting_structure": "a calculated one from the Open Quantum Materials Database"}, "values": {"host_band_gap_eV": 4.19, "stable_charges": [2, 1, 0], "further_charges_may_be_stable": true, "transition_levels": [{"charges": "+2/+1", "above_valence_band_eV": 2.76, "below_conduction_band_eV": 1.43}, {"charges": "+1/0", "above_valence_band_eV": 3.12, "below_conduction_band_eV": 1.07}]}, "ground_state": {"method": "r²SCAN", "program": "our DFT code", "energy_above_hull_meV_per_atom": 76, "magnetic_order": "none"}, "notes_on_the_results": {"notes": ["Charges from +2 to 0 were calculated, in a supercell of 54 atoms whose images lie 11.6 Å apart. There, at one mean-value k-point, away from Γ, VASP relaxed eight defect structures with PBEsol, and then, with r²SCAN, the best at each charge that the defect held. A relaxation stops, often at its first step in the second functional, once it is predicted to gain under 4 meV more in the first or 8 meV in the second, and that gain is counted. One that runs out of steps may have up to 50 meV left. The size correction (after Kumagai and Oba) uses a static permittivity of 13.7 to 15.2 by axis. Of two sites it is on the one that is lowest at a charge of +2, by 0.68 eV in PBEsol. Its other charges were started only there, and on another site its levels may differ.", "VASP then ran DD-RSH-CAM on three of the defect's structures and on the perfect cell, with the atoms held. Those are the states that were stable in r²SCAN or might become so, and the hybrid hasn't tested any other charge. The valence-band top is the perfect cell's highest level, moved by r²SCAN's step from its k-point to the true top, and the gap of 4.2 eV is DD-RSH-CAM's by our DFT code. DD-RSH-CAM's share of exact exchange falls from 100% at short range to 21% at long range, which is the inverse of the crystal's electronic permittivity, and is half way between at 0.4 Å.", "As the Fermi level rises through the gap, the defect's charge goes from +2 to +1, then 0. (+2/+1) lies 2.76 eV above the valence-band top and 1.43 eV below the conduction-band bottom. (+1/0) lies 3.12 eV above the valence-band top and 1.07 eV below the conduction-band bottom. No negative state was found to be stable in the gap.", "Counting from the valence-band top, the study from r²SCAN's energies, in HSE06's gap of 3.5 eV, has (+2/+1) at 2.36 eV; (+1/0) at 2.78 eV. That puts (+2/+1) 1.18 eV and (+1/0) 0.75 eV below HSE06's conduction-band bottom.", "At a charge of +2, its 6 nearest Mg (at first 2.68 Å away) move about 0.3 Å outwards. At a charge of +1, with one unpaired electron, its 6 nearest Mg (at first 2.68 Å away) move about 0.15 Å outwards. At a charge of 0, its 6 nearest Mg (at first 2.68 Å away) move by under 0.05 Å on average.", "No run was made at a negative charge, since the search stops where PBEsol shows no level of the defect's own for more electrons, so such a state isn't ruled out."]}, "run_times": {"this_property": ["Our DFT code, r²SCAN DFPT permittivity and Born charges with their ground state (6 atoms, 72 k-points, further k-points of its own for the field's response): 14 s on 4 vCPUs (Intel Xeon).", "Our DFT code, RPA@r²SCAN dielectric matrix at one q-point with its ground state (6 atoms, 4 k-points, 1,114 empty bands, 150 eV screening cutoff): 5 s on 16 vCPUs (Intel Xeon).", "Our DFT code, DD-RSH-CAM single point (6 atoms, 50 k-points): 10 s on 16 vCPUs (Intel Xeon).", "Our DFT code, DD-RSH-CAM's screened stand-in single point with band energies (6 atoms, 50 k-points, bands at 2 k-points): 8 s on 16 vCPUs (AMD EPYC).", "Our DFT code, r²SCAN single point (6 atoms, 72 k-points): 7 s on 4 vCPUs (Intel Xeon).", "Our DFT code, HSE06 single point with band energies (6 atoms, 50 k-points, bands at 2 k-points): 9 s on 16 vCPUs (AMD EPYC).", "Our DFT code, r²SCAN single point with band energies (6 atoms, 144 k-points, bands at 4 k-points): 8 s on 4 vCPUs (Intel Xeon).", "Our DFT code, r²SCAN DFPT Γ-point phonons, permittivity and Born charges with their ground state (6 atoms, 72 k-points, further k-points of its own for the field's response): 21 s on 4 vCPUs (Intel Xeon).", "pydefect, finite-size charge corrections, 9 runs: 2 to 3 s each on 4 vCPUs (AMD EPYC), summing to 20 s.", "Its runs, timed or not, include those on the perfect crystal, and the semilocal search for the defect's structures."]}}